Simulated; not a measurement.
{"material": "amorphous SiO₂/largely crystalline HfO₂ with an oxide layer of 75% Na and 25% Sn", "family": "dipole layers between amorphous silica and largely crystalline hafnia", "design": {"dopant": "Sn", "codopant": "Na", "share": 75}, "added_cations_1e14_per_cm2": {"Na": 5.44, "Sn": 1.81}, "method": "Learned potentials made this structure. NEP89 quenched the two films, and PET-MAD relaxed them, and then, with every mass set to 25 u, melted the middle of the stack at 5000 K, held it at 3200 K for 4.5 ps, cooled it to 1400 K in 9 ps and then to 100 K, and relaxed it. r²SCAN at 500 eV (PAW, Γ point, dipole correction) then relaxed it for up to 12 steps, towards 0.12 eV/Å. Atoms tagged 0 stayed where the potentials put them, and those tagged 2 moved as one body. The undoped stacks' and crystalline oxides' values were calculated beforehand in the DFT code, with the same PAW files. A threshold shift is the vacuum step of a blank, which is the same stack with a layer of HfO₂, less this stack's.", "check_against_measurements": "This method missed its check: for six elements, differences between mean shifts were 0.32 V off, where 0.25 was allowed and predicting no change gives 0.44. That supports a large change's direction, and not its size. The other quantities are unchecked. No measured shift was compared for Na. No measured shift was compared for Sn.", "limits": "There is no silicon channel, gate metal or fixed charge, and the layer was put at the interface by hand. The potentials have no explicit long-range electrostatics. PET-MAD's energies favour large dipoles more than r²SCAN's do, so it probably exaggerates differences between layers. The slab's free faces can set its gap. The melt's height is fixed by an assumed volume for each oxide, which the added thickness mostly repeats.", "note": "This is one small glass. Its step scatters from glass to glass by 0.6 to 1.2 V, depending on the layer, so only the mean of many is a prediction. A state's shares are as the DFT code divides it among the atoms, and another division would give other shares.", "zero_of_the_shifts": "The blank only adds HfO₂ to HfO₂, which should shift nothing, yet its vacuum step lies 0.26 ± 0.05 V from that of the stack with no layer, for an unknown cause. So the zero of these shifts is unsure by about that much, and those from the blank were mostly more negative than the measured ones.", "threshold_shift_of_all_cells_V": {"mean": -1.238, "standard_error": 0.077, "cells": 121, "mean_from_the_stack_with_no_layer": -0.966}, "r2SCAN": {"vacuum_step_hafnia_less_silica_eV": -1.348, "slab_gap_eV": 3.324, "highest_filled_state_shares": {"O": 0.95, "Si": 0.04, "Hf": 0.0, "Na": 0.0, "Sn": 0.0}, "lowest_empty_state_shares": {"O": 0.54, "Si": 0.02, "Hf": 0.11, "Na": 0.07, "Sn": 0.26}, "threshold_shift_V": -0.196, "largest_force_left_eV_per_angstrom": 0.115, "dopants": {"Na": {"effective_coordination_number": 4.72, "oxygen_bond_angstrom": 2.368, "share_of_its_oxygens_on_Si": 0.35, "share_of_its_oxygens_on_Hf": 0.73}, "Sn": {"effective_coordination_number": 4.86, "oxygen_bond_angstrom": 2.039, "share_of_its_oxygens_on_Si": 0.11, "share_of_its_oxygens_on_Hf": 0.89}}, "Si_O_Si_bridges": 46, "oxygens_on_one_Si": 5, "O_O_bonds": 0}, "structure_from_the_learned_potentials": {"cell_angstrom": [10.5, 10.5, 29.0], "elements": "O Si Si Si O O O Si O O O O O O O Si O O Si Si O O Si O O Si O O Si O Si O Si O Si O O O Si O O O O O Si Si O O O Si O O O O Si O O Si O O O O O Si O Si O Si Si Si O O O O O Hf O Hf O O Hf Hf Hf Hf Hf O O O Hf O O O O Hf O Hf O O O O O O O O O O O O O Hf O Hf Hf O Hf Hf O O O O Hf Hf O O O Hf O O Hf O Hf Hf Hf O O O Hf O O O O Hf O O Na O O O Na O Na Sn Na O O Sn O Na Na", "tags": "111010100110101011000100100011101000011111101111011010101000010100111010111121111111212121222221221212221222122122211111211122211122221122122121111111111111111", "positions_angstrom": [[9.876, 7.617, 11.247], [6.356, 9.649, 10.623], [2.111, 6.795, 13.379], [6.634, 8.382, 7.715], [5.646, 1.418, 12.667], [3.826, 2.789, 9.03], [7.778, 10.102, 11.274], [9.465, 2.589, 8.482], [0.504, 2.255, 8.019], [0.776, 7.728, 13.56], [3.203, 7.646, 12.466], [0.215, 10.23, 7.976], [5.548, 8.743, 11.792], [9.564, 5.928, 6.295], [5.308, 0.378, 10.347], [0.152, 10.073, 6.341], [2.671, 4.577, 10.493], [6.981, 5.492, 12.253], [8.408, 1.641, 6.046], [4.251, 2.934, 7.49], [5.741, 6.997, 7.717], [3.536, 10.354, 12.248], [5.97, 5.375, 7.638], [7.142, 5.053, 6.574], [8.688, 6.981, 13.58], [5.689, 0.572, 6.308], [8.088, 7.968, 7.171], [10.138, 7.206, 8.606], [0.203, 1.859, 11.019], [2.976, 6.196, 14.583], [6.895, 4.728, 10.729], [8.391, 1.663, 7.68], [3.916, 3.57, 10.44], [6.766, 9.087, 9.157], [2.854, 0.858, 6.353], [1.548, 0.157, 5.681], [4.211, 0.313, 5.638], [1.328, 1.043, 10.178], [9.661, 6.485, 10.038], [7.33, 3.182, 11.388], [5.157, 4.391, 11.042], [9.285, 9.349, 13.326], [1.529, 5.483, 12.622], [4.683, 4.481, 7.191], [9.803, 7.858, 12.848], [4.179, 8.932, 12.739], [9.921, 8.23, 17.868], [9.475, 2.303, 10.065], [3.076, 2.492, 6.428], [6.964, 2.38, 12.776], [0.257, 5.319, 10.289], [6.43, 4.784, 9.073], [8.252, 5.754, 10.23], [9.149, 4.119, 8.086], [7.862, 5.573, 13.625], [2.651, 0.53, 7.964], [4.373, 9.056, 14.361], [9.586, 7.378, 7.072], [9.504, 0.503, 5.647], [8.792, 3.213, 5.647], [6.974, 1.133, 5.457], [3.588, 2.315, 11.459], [6.045, 9.573, 6.802], [4.507, 1.0, 11.619], [5.433, 1.809, 7.344], [8.686, 4.574, 6.592], [10.206, 0.741, 12.029], [8.784, 0.108, 12.436], [1.283, 4.644, 11.281], [1.196, 0.878, 8.598], [0.833, 3.143, 11.773], [10.424, 8.464, 6.175], [8.38, 2.661, 19.852], [10.134, 3.18, 17.469], [1.358, 3.248, 19.819], [8.539, 6.724, 18.29], [10.115, 1.353, 21.728], [3.25, 4.005, 19.406], [8.052, 5.104, 19.343], [4.173, 3.599, 15.033], [1.436, 1.725, 16.943], [9.98, 3.955, 19.39], [10.111, 9.817, 19.196], [6.61, 9.169, 19.468], [6.615, 5.132, 23.116], [2.816, 5.784, 18.217], [4.866, 9.084, 23.481], [4.777, 2.681, 19.867], [4.866, 7.716, 22.01], [0.994, 5.72, 16.253], [3.111, 3.881, 21.53], [6.615, 6.599, 21.722], [10.118, 3.881, 21.533], [10.114, 5.13, 23.119], [3.113, 1.352, 21.725], [6.596, 3.725, 19.398], [4.862, 3.834, 23.481], [1.368, 9.08, 23.482], [10.459, 0.452, 17.508], [10.114, 6.6, 21.726], [4.913, 7.838, 19.938], [1.367, 3.834, 23.493], [1.364, 1.023, 23.543], [8.365, 1.027, 23.542], [9.053, 4.528, 14.06], [8.361, 6.278, 23.54], [6.622, 3.879, 21.533], [4.866, 1.025, 23.535], [1.569, 8.35, 16.294], [4.866, 2.466, 22.009], [6.622, 9.129, 21.527], [10.063, 4.456, 15.812], [1.364, 7.715, 22.008], [1.364, 6.277, 23.54], [8.366, 7.717, 22.008], [1.216, 7.122, 17.826], [6.501, 3.099, 17.423], [8.67, 5.591, 16.643], [4.176, 8.361, 17.132], [5.083, 5.111, 19.352], [10.115, 10.377, 23.113], [4.762, 6.803, 18.231], [2.904, 0.287, 17.64], [6.669, 5.773, 14.725], [3.117, 6.601, 21.726], [6.617, 10.38, 23.112], [10.117, 9.13, 21.526], [8.156, 10.382, 19.046], [5.969, 4.107, 15.709], [8.303, 7.929, 19.968], [1.364, 2.468, 22.017], [8.367, 2.47, 22.015], [3.114, 10.377, 23.112], [8.37, 3.835, 23.492], [1.344, 3.27, 15.483], [1.72, 8.25, 19.457], [3.114, 5.129, 23.117], [6.619, 1.351, 21.722], [4.966, 10.361, 19.385], [4.867, 6.277, 23.543], [8.368, 9.084, 23.483], [2.874, 4.743, 16.09], [3.114, 9.129, 21.525], [10.457, 5.84, 18.864], [5.891, 7.692, 15.517], [4.815, 5.521, 16.609], [6.693, 7.648, 17.913], [8.093, 1.29, 13.266], [4.798, 5.452, 13.04], [1.266, 0.314, 19.885], [10.257, 9.427, 15.657], [3.07, 9.534, 15.961], [2.488, 2.236, 13.715], [2.029, 0.631, 15.294], [2.944, 3.133, 17.6], [3.005, 9.908, 19.544], [6.732, 3.242, 14.095], [4.772, 1.541, 17.878], [8.428, 1.623, 17.671]]}, "structure_after_r2SCAN": {"cell_angstrom": [10.5, 10.5, 29.0], "elements": "O Si Si Si O O O Si O O O O O O O Si O O Si Si O O Si O O Si O O Si O Si O Si O Si O O O Si O O O O O Si Si O O O Si O O O O Si O O Si O O O O O Si O Si O Si Si Si O O O O O Hf O Hf O O Hf Hf Hf Hf Hf O O O Hf O O O O Hf O Hf O O O O O O O O O O O O O Hf O Hf Hf O Hf Hf O O O O Hf Hf O O O Hf O O Hf O Hf Hf Hf O O O Hf O O O O Hf O O Na O O O Na O Na Sn Na O O Sn O Na Na", "tags": "111010100110101011000100100011101000011111101111011010101000010100111010111121111111212121222221221212221222122122211111211122211122221122122121111111111111111", "positions_angstrom": [[9.694, 7.863, 11.144], [6.34, 9.795, 10.56], [2.074, 7.002, 13.244], [6.634, 8.382, 7.715], [5.596, 1.502, 12.624], [3.826, 2.789, 9.03], [7.752, 10.296, 11.203], [9.465, 2.589, 8.482], [0.504, 2.255, 8.019], [0.683, 7.835, 13.342], [3.149, 7.846, 12.314], [0.215, 10.23, 7.976], [5.508, 8.935, 11.742], [9.564, 5.928, 6.295], [5.323, 0.547, 10.255], [0.152, 10.073, 6.341], [2.504, 4.623, 10.241], [6.849, 5.674, 12.187], [8.408, 1.641, 6.046], [4.251, 2.934, 7.49], [5.741, 6.997, 7.717], [3.451, 10.528, 12.034], [5.97, 5.375, 7.638], [7.142, 5.053, 6.574], [8.595, 7.15, 13.488], [5.689, 0.572, 6.308], [8.088, 7.968, 7.171], [10.138, 7.206, 8.606], [0.214, 1.938, 11.015], [2.895, 6.584, 14.544], [6.793, 4.875, 10.703], [8.391, 1.663, 7.68], [3.836, 3.723, 10.353], [6.766, 9.087, 9.157], [2.854, 0.858, 6.353], [1.548, 0.157, 5.681], [4.211, 0.313, 5.638], [1.316, 1.088, 10.177], [9.547, 6.628, 10.045], [7.186, 3.34, 11.368], [5.005, 4.66, 10.935], [9.165, 9.518, 13.296], [1.75, 5.557, 12.548], [4.683, 4.481, 7.191], [9.679, 8.048, 12.752], [4.094, 9.15, 12.605], [9.709, 8.645, 17.671], [9.465, 2.357, 10.073], [3.076, 2.492, 6.428], [6.856, 2.536, 12.763], [0.084, 5.47, 10.488], [6.43, 4.784, 9.073], [8.118, 5.942, 10.175], [9.149, 4.119, 8.086], [7.719, 5.786, 13.551], [2.651, 0.53, 7.964], [4.206, 9.355, 14.223], [9.586, 7.378, 7.072], [9.504, 0.503, 5.647], [8.792, 3.213, 5.647], [6.974, 1.133, 5.457], [3.594, 2.519, 11.445], [6.045, 9.573, 6.802], [4.481, 1.169, 11.513], [5.433, 1.809, 7.344], [8.686, 4.574, 6.592], [10.19, 0.862, 12.056], [8.722, 0.295, 12.394], [1.257, 4.748, 11.24], [1.196, 0.878, 8.598], [0.838, 3.242, 11.748], [10.424, 8.464, 6.175], [8.161, 3.12, 19.719], [9.937, 3.565, 17.376], [1.135, 3.704, 19.698], [8.323, 7.156, 18.127], [9.889, 1.848, 21.577], [3.036, 4.449, 19.273], [7.826, 5.554, 19.189], [3.97, 3.948, 14.909], [1.256, 2.083, 16.826], [9.76, 4.408, 19.255], [9.907, 10.219, 19.01], [6.408, 9.619, 19.308], [6.389, 5.627, 22.965], [2.608, 6.212, 18.084], [4.641, 9.579, 23.33], [4.56, 3.13, 19.729], [4.641, 8.211, 21.859], [0.826, 6.087, 16.119], [2.885, 4.376, 21.379], [6.389, 7.094, 21.571], [9.893, 4.376, 21.382], [9.889, 5.625, 22.968], [2.887, 1.847, 21.574], [6.378, 4.164, 19.264], [4.636, 4.33, 23.33], [1.142, 9.575, 23.331], [10.234, 0.84, 17.31], [9.888, 7.095, 21.575], [4.672, 8.301, 19.778], [1.141, 4.329, 23.342], [1.138, 1.518, 23.392], [8.139, 1.522, 23.391], [8.857, 4.703, 14.0], [8.136, 6.773, 23.389], [6.396, 4.374, 21.382], [4.64, 1.52, 23.384], [1.336, 8.744, 16.08], [4.64, 2.961, 21.858], [6.397, 9.624, 21.376], [9.89, 4.805, 15.736], [1.139, 8.21, 21.856], [1.138, 6.772, 23.389], [8.14, 8.212, 21.857], [1.005, 7.542, 17.634], [6.308, 3.478, 17.322], [8.504, 5.989, 16.509], [3.925, 8.721, 16.971], [4.869, 5.554, 19.245], [9.889, 10.872, 22.962], [4.561, 7.214, 18.101], [2.73, 0.66, 17.458], [6.501, 6.037, 14.608], [2.891, 7.096, 21.575], [6.392, 10.876, 22.961], [9.891, 9.625, 21.375], [7.947, 10.814, 18.87], [5.765, 4.414, 15.596], [8.105, 8.394, 19.805], [1.138, 2.963, 21.866], [8.141, 2.965, 21.864], [2.888, 10.872, 22.961], [8.144, 4.33, 23.34], [1.17, 3.629, 15.396], [1.461, 8.699, 19.29], [2.888, 5.624, 22.966], [6.393, 1.846, 21.571], [4.754, 10.8, 19.232], [4.641, 6.772, 23.392], [8.143, 9.579, 23.332], [2.696, 5.107, 15.993], [2.888, 9.624, 21.374], [10.243, 6.283, 18.708], [5.658, 7.964, 15.38], [4.655, 5.848, 16.53], [6.475, 8.076, 17.76], [8.041, 1.491, 13.217], [4.661, 5.72, 12.913], [1.062, 0.774, 19.636], [10.06, 9.901, 15.499], [2.867, 9.893, 15.773], [2.413, 2.629, 13.651], [1.844, 1.006, 15.148], [2.752, 3.515, 17.504], [2.798, 10.32, 19.367], [6.549, 3.395, 14.07], [4.567, 1.966, 17.739], [8.21, 2.049, 17.52]]}, "run_times": ["melt and quench of 2 cells with the learned potential PET-MAD, 64 runs (159 atoms): 3,221 to 5,228 s each on 4 vCPUs (AMD EPYC, Intel Xeon).", "r²SCAN relaxation, 124 runs (159 atoms): 97 to 925 s each on 16 vCPUs (AMD EPYC, Intel Xeon).", "HSE06 single point, 4 runs (159 atoms): 355 to 766 s each on 16 vCPUs (AMD EPYC, Intel Xeon)."]}